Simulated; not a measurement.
{"formula": "Ca2ZnZrS5", "space_group": "Cmc2_1", "property": "effective masses", "method": {"name": "r²SCAN without spin–orbit coupling or phonons, as the bare bands' conductivity masses, averaged over each edge's carriers at 300 K", "program": "The DFT code and BoltzTraP2 26.3.1", "known_error": "In our tests against HSE06 with spin–orbit coupling, r²SCAN's mean masses were 8% off for the electrons of 12 semiconductors and 13% off for the holes of nine, which were mostly too light."}, "notes": ["A carrier's mass is the harmonic mean over directions.", "The distance to the next band is the least at one k-point, among the states within 0.1 eV of the edge.", "Coordinates of k are in the reciprocal axes of the conventional cell.", "The remaining notes are on the crystal's structure and ground state.", "The gap in r²SCAN is typically 20 to 30% too narrow, by our tests."], "values": {"electron_mass_mₑ": 0.61, "electron_masses_by_direction_mₑ": {"along a": 0.24, "along c": 1.5, "along b": 9.9}, "electron_density_of_states_mass_mₑ": 1.2, "effective_density_of_conduction_states_at_300_K_per_cm3": 3.4e+19, "conduction_bottom_at": "zone-boundary point k = (0, 1, 0)", "distance_to_the_next_conduction_band_eV": 0.15, "hole_mass_mₑ": 0.65, "hole_masses_by_direction_mₑ": {"along c": 0.35, "along a": 0.95, "along b": 1.3}, "hole_density_of_states_mass_mₑ": 0.71, "effective_density_of_valence_states_at_300_K_per_cm3": 1.5e+19, "valence_top_at": "Γ", "distance_to_the_next_valence_band_eV": 0.14}, "structure": {"cell": {"a": 3.806, "b": 16.546, "c": 12.283}, "sites": [["Ca", "4a", 0, 0.095, 0], ["Ca", "4a", 0, 0.1248, 0.3507], ["Zn", "4a", 0, 0.4417, 0.2229], ["Zr", "4a", 0, 0.2161, 0.639], ["S", "4a", 0, 0.0597, 0.615], ["S", "4a", 0, 0.2769, 0.9939], ["S", "4a", 0, 0.2973, 0.2792], ["S", "4a", 0, 0.3661, 0.6639], ["S", "4a", 0, 0.4998, 0.3887]], "relaxed_in": "r²SCAN", "starting_structure": "a calculated one from the Alexandria database"}, "ground_state": {"method": "r²SCAN", "program": "dft", "energy_above_hull_meV_per_atom": 60, "magnetic_order": "none"}, "run_times": {"this_property": ["r²SCAN single point with band energies, 6 runs (18 atoms, 24 k-points): from 18 s (bands at 34 k-points) to 49 s (bands at 320 k-points) on 16 vCPUs (AMD EPYC), summing to 3.4 min.", "BoltzTraP2, band interpolation and Boltzmann transport (18 atoms, 6 bands, 439 irreducible k-points): 14 s on 4 vCPUs (AMD EPYC).", "Together these used 56 vCPU-minutes."]}}